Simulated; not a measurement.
{"formula": "YFe2Si2", "space_group": "I4/mmm", "property": "surface energy and work function", "of": {"face": "(1 0 3)", "termination": "Fe, with Si at 0.24 Å beneath it as cut"}, "method": {"name": "r²SCAN on a slab", "program": "dft", "known_error": "In our r²SCAN tests on four faces of Fe and Ni, work functions were 0.25 to 1.0 eV too low, and Fe's mean surface energy matched measurement; other magnets' are untested."}, "notes": ["The slab was started in the crystal's magnetic order, and no other was tried at the face.", "The surface stress is rough: in our test on one face of a metal, it went from 0.8 to 1.9 N/m with the mesh and the thickness.", "The moments are sizes, for each element's outermost atoms, however deep those lie. Each is within a sphere whose radius is about 0.4 of its atom's shortest bond, so a change in that bond at the face changes the value by that alone.", "The slab is bare and stoichiometric. A learned potential (PET-OMat) chose its cut and starting positions, from which r²SCAN relaxed it. A reconstruction may have been missed, and no other thickness was tried.", "The remaining notes are on the crystal's structure and ground state.", "r²SCAN can give a metal moments that are too large, or that the real one lacks, and can choose the wrong order."], "caution": "The crystal's structure or ground state is in some doubt; see the notes after the results.", "structure": {"cell": {"a": 3.863, "c": 10.454}, "sites": [["Y", "2a", 0, 0, 0], ["Fe", "4d", 0, 0.5, 0.25], ["Si", "4e", 0, 0, 0.3857]], "relaxed_in": "r²SCAN", "starting_structure": "a calculated one from the Materials Project", "slab": {"atoms": 25, "thickness_A": 12.9, "surface_cell": {"a": 3.86, "b": 8.04, "gamma": 103.9}}}, "values": {"surface_energy_J_per_m2": 1.62, "work_function_eV": 3.9, "tensile_surface_stress_averaged_over_directions_N_per_m": 0.6, "outer_atoms_move_out_from_slab_middle_A": {"Fe": -0.37}, "moment_within_spheres_of_topmost_atoms_μB": {"Fe": 2.55}, "their_moment_within_spheres_in_the_crystal_μB": {"Fe": 2.6}}, "ground_state": {"method": "r²SCAN", "program": "dft", "energy_above_hull_meV_per_atom": 0, "magnetic_order": "ferromagnetic"}, "notes_on_the_results": {"notes": ["The cut breaks 19.9 Y–Fe (3.25 Å), 13.3 Y–Si (2.98 Å), 6.6 Fe–Fe (2.73 Å), 6.6 Fe–Si (2.40 Å) and 3.3 Si–Si (2.39 Å) bonds per nm², for the two new faces together.", "The remaining notes are on the crystal's structure and ground state.", "Learned potentials relaxed some other structures of this formula and put them higher, and DFT didn't calculate them, so one may still be lower."]}, "run_times": {"this_property": ["The learned potential PET-OMat, first guess at the structure, which DFT may not use (5 atoms): 10 s on 4 vCPUs (AMD EPYC).", "The learned potential PET-OMat, screening and relaxations of candidate slabs, 3 runs (at most 96 atoms): from 31 s (1 face) to 1.9 min (12 faces) on 16 vCPUs, summing to 3.1 min.", "r²SCAN relaxation in a fixed cell, 5 runs (spin-polarised, cell with vacuum): from 29 s (15 atoms, 100 k-points, 5 steps) to 2.3 min (30 atoms, 40 k-points, 6 steps) on 16 vCPUs (AMD EPYC), summing to 6.6 min.", "r²SCAN single point, 8 runs (spin-polarised): from 30 s (15 atoms, 196 k-points, cell with vacuum) to 1.7 min (25 atoms, 98 k-points, cell with vacuum) on 16 vCPUs (AMD EPYC), summing to 7.8 min.", "r²SCAN single point, 2 runs (5 atoms, 2,548 k-points, spin-polarised): 70 s to 2.1 min each on 4 vCPUs (AMD EPYC).", "Together these used 4.9 vCPU-hours.", "These runs were for 5 cuts of its faces together."]}}